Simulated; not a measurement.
{"formula": "MgTi2FeIr2Ga2", "space_group": "P-4m2", "property": "altermagnetism and spin splitting", "method": {"name": "r²SCAN", "program": "dft", "known_error": "Its classing of a given order agreed with a second analysis for all 137 antiferromagnets in our tests, so it is as sure as the calculated order and structure."}, "notes": ["In the calculated order, spins are opposed in all of the Fe–Fe pairs at 4.31 Å and in none at 6.10 Å. The real crystal's pattern can be another.", "The values leave out spin–orbit coupling.", "The remaining notes are on the crystal's structure and ground state.", "r²SCAN puts the magnetic metals Cr, Fe and Co too low in energy beside many of their compounds, so one that has been made can seem unstable, most of all where that element is among its competing phases.", "r²SCAN can give a metal moments that are too large, or that the real one lacks, and can choose the wrong order."], "structure": {"cell": {"a": 4.313, "c": 6.197}, "sites": [["Mg", "1a", 0, 0, 0], ["Ti", "2g", 0, 0.5, 0.2654], ["Fe", "1c", 0.5, 0.5, 0.5], ["Ir", "1b", 0.5, 0.5, 0], ["Ir", "1d", 0, 0, 0.5], ["Ga", "2g", 0, 0.5, 0.7402]], "relaxed_in": "r²SCAN", "starting_structure": "a calculated one from the Open Quantum Materials Database"}, "values": {"is_altermagnet": false, "largest_spin_moment_within_a_sphere_μB": 2.53}, "ground_state": {"method": "r²SCAN", "program": "dft", "energy_above_hull_meV_per_atom": 62, "magnetic_order": "antiferromagnetic"}, "notes_on_the_results": {"notes": ["It isn't an altermagnet, since a translation takes one spin's atoms to the other's, which makes the two spins' bands the same at every k-point. None of the orders that were searched is one."]}}